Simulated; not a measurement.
{"formula": "Sr5Ga6O14", "space_group": "P2_1/c", "property": "Seebeck coefficient against doping and temperature", "of": {"carriers": "holes"}, "method": {"name": "Boltzmann equation at a constant relaxation time, on HSE06's bands with spin–orbit coupling, as our own script fitted them to its levels and r²SCAN's", "program": "The DFT code and BoltzTraP2 26.3.1", "known_error": "In our only tests with gaps over 1 eV in r²SCAN, on three oxides and TiCoSb, whose gaps reach 2.2 eV, it fell short of all 14 measured coefficients, typically by a third. Our checks add no k-points between the lines that a note describes, so a value can occasionally be off by several times what they show, above all where many bands cross near an edge, as in a supercell."}, "notes": ["Each mass is that of one parabolic band with as many holes and the same conductivity or Seebeck coefficient.", "The values without an axis are for grains of all orientations side by side. In so low a symmetry the axes are the conductivity's principal ones, which are found anew at each doping and temperature.", "While one sign of carrier conducts, the coefficient depends on how the relaxation time changes with energy, and not on its length. The second set of values has scattering in proportion to the density of states, which in doped crystals missed measurements by more, nearly always falling short, and sometimes had the wrong sign.", "Doping only moves the Fermi level in the static crystal's bands, which is crude at 10²¹ per cm³. Phonon drag and polarons are left out, and whether the crystal can be so doped or so heated isn't calculated.", "The remaining notes are on the crystal's structure and ground state.", "The measured crystal that matches it was made under high pressure, and may be only metastable at normal pressure.", "The gap in r²SCAN is typically 20 to 30% too narrow, by our tests."], "caution": "Some of these results are doubtful; see the notes after them.", "values": {"net_doping_per_cm3": [1e+18, 1e+19, 1e+20, 1e+21], "seebeck_coefficient_microvolt_per_K": {"300 K": [733, 535, 336, 130], "600 K": [769, 570, 372, 169], "900 K": [804, 606, 407, 209]}, "seebeck_coefficient_with_scattering_by_density_of_states_microvolt_per_K": {"300 K": [730, 532, 333, 132], "600 K": [770, 572, 373, 171], "900 K": [799, 601, 402, 202]}, "seebeck_coefficient_by_axis_microvolt_per_K": {"best conducting": {"300 K": [738, 540, 342, 141], "600 K": [776, 578, 379, 176], "900 K": [809, 611, 412, 213]}, "second": {"300 K": [730, 532, 333, 126], "600 K": [766, 568, 369, 166], "900 K": [804, 606, 407, 209]}, "third": {"300 K": [730, 532, 331, 120], "600 K": [761, 562, 363, 160], "900 K": [797, 598, 400, 201]}}, "conductivity_over_relaxation_time_1e18_per_ohm_m_s": {"300 K": [0.0026, 0.026, 0.26, 2.2], "600 K": [0.0016, 0.016, 0.16, 1.4], "900 K": [0.0011, 0.011, 0.11, 0.99]}, "conductivity_over_relaxation_time_by_axis_1e18_per_ohm_m_s": {"best conducting": {"300 K": [0.003, 0.03, 0.29, 2.7], "600 K": [0.002, 0.019, 0.19, 1.7], "900 K": [0.0014, 0.014, 0.14, 1.3]}, "second": {"300 K": [0.0026, 0.026, 0.26, 2.2], "600 K": [0.0016, 0.016, 0.15, 1.3], "900 K": [0.0011, 0.011, 0.11, 0.95]}, "third": {"300 K": [0.0022, 0.022, 0.22, 1.8], "600 K": [0.0013, 0.013, 0.13, 1.1], "900 K": [0.00086, 0.0085, 0.084, 0.75]}}, "fermi_level_below_the_valence_band_top_eV": {"300 K": [-0.18, -0.12, -0.06, 0.01], "600 K": [-0.4, -0.28, -0.16, -0.03], "900 K": [-0.63, -0.45, -0.27, -0.08]}, "conductivity_mass_in_electron_masses": {"300 K": [11, 11, 11, 13], "600 K": [18, 18, 18, 20], "900 K": [26, 26, 26, 29]}, "seebeck_mass_in_electron_masses": {"300 K": [6.4, 6.4, 6.3, 5.0], "600 K": [4.2, 4.2, 4.2, 3.6], "900 K": [3.7, 3.7, 3.7, 3.5]}, "highest_power_factor_over_relaxation_time_1e10_W_per_m_K2_s": {"300 K": 4.5, "600 K": 4.1, "900 K": 4.3}, "doping_at_that_power_factor_per_cm3": {"300 K": 5e+20, "600 K": 7e+20, "900 K": 1e+21}, "seebeck_coefficient_at_that_power_factor_microvolt_per_K": {"300 K": 194, "600 K": 200, "900 K": 209}, "gap_of_these_bands_eV": 4.76}, "structure": {"cell": {"a": 8.156, "b": 8.191, "c": 10.894, "beta": 92.33}, "sites": [["Sr", "2a", 0, 0, 0], ["Sr", "4e", 0.1593, 0.09, 0.469], ["Sr", "4e", 0.4083, 0.7477, 0.0026], ["Ga", "4e", 0.1043, 0.7287, 0.7394], ["Ga", "4e", 0.2688, 0.0862, 0.753], ["Ga", "4e", 0.3867, 0.0598, 0.2122], ["O", "4e", 0.1015, 0.1816, 0.8377], ["O", "4e", 0.1058, 0.7208, 0.9056], ["O", "4e", 0.1633, 0.5774, 0.1618], ["O", "4e", 0.228, 0.5819, 0.6515], ["O", "4e", 0.3369, 0.2381, 0.6387], ["O", "4e", 0.4133, 0.0586, 0.3771], ["O", "4e", 0.4243, 0.0104, 0.8654]], "relaxed_in": "r²SCAN", "starting_structure": "a measured one from the Crystallography Open Database"}, "ground_state": {"method": "r²SCAN", "program": "dft", "energy_above_hull_meV_per_atom": 4, "magnetic_order": "none"}, "notes_on_the_results": {"notes": ["The holes are so heavy that they may hop rather than move in bands, which the calculation assumes.", "The bands are r²SCAN's, corrected by a fit to HSE06's own levels at 34 k-points. Near the edges the fit misses a point that is left out of it by about 2 meV, on average.", "The bands have a gap of 4.76 eV, against a gap of 3.70 eV in r²SCAN with spin–orbit coupling.", "Within 0.3 eV of their top, the valence bands have maxima at the zone-boundary point k = (0.5, 0, 0) (one valley), at the zone-boundary point k = (0.5, 0.5, 0) (one valley, 0.03 eV lower), at the zone-boundary point k = (0, 0, 0.5) (one valley, 0.06 eV lower), at the zone-boundary point k = (0, 0, 0.5) (one valley, shared by 2 bands, 0.13 eV lower) and further off at other points. Here k is in the reciprocal axes of the conventional cell. Valleys with a barrier of under 15 meV between them count as one. Where two bands cross, the interpolation can make the crossing look like a valley.", "The sums count the calculated bands' states within 1.2 eV of the band edges, with BoltzTraP2's limit on the Fermi function's argument (fd._FD_XMAX) set to 60. For the second set, our script finds the mean squared velocity at each energy in bins of 0.005 meV, on up to eight randomly shifted k-meshes.", "BoltzTraP2 interpolated the bands from 520 k-points that symmetry leaves distinct, and misses further points near the edges by about 1 meV. The crystal's lattice planes lie up to 10.9 Å apart, so each k-point near a band edge was put on a line of 16 across the zone, at right angles to those planes. As a check, the sums were repeated with lines of half as many, and with a Fourier series that is smoother from one line to the next, each time with other random shifts. That changes the given tables of Seebeck coefficients and conductivities by 3% or less, with a coefficient's size taken as at least 86 μV/K and at most 500.", "The highest power factor is sought among the dopings of 10¹⁷ to 10²¹ per cm³ that give the coefficient the carriers' own sign, and leave the Fermi level within 0.5 eV of the gap. At 900 K it is still rising at one of those limits."]}, "run_times": {"this_property": ["r²SCAN+SOC single point with band energies, 6 runs (50 atoms, 18 k-points): from 51 s (bands at 4 k-points) to 2.7 min (bands at 20 k-points) on 16 vCPUs, summing to 10 min.", "Gaussian-process model of a hybrid's correction to the bands, 3 runs: 1 to 2 s each on 4 vCPUs (AMD EPYC), summing to 4 s.", "HSE06+SOC single point with band energies, 5 runs (50 atoms, 6 k-points, bands at 6 k-points, light settings): 3.8 to 7.8 min each on 32 vCPUs, summing to 26 min.", "r²SCAN+SOC single point with band energies, 11 runs (50 atoms, 18 k-points): from 2.5 min to 8.8 min (both of those: bands at 39 k-points) on 16 vCPUs (Intel Xeon), summing to 50 min.", "BoltzTraP2, band interpolation and Boltzmann transport, 3 runs (50 atoms, 39 bands): from 29 s (262 irreducible k-points) to 32 s (520 irreducible k-points) on 4 vCPUs (AMD EPYC), summing to 93 s.", "BoltzTraP2, band interpolation and search for valleys (50 atoms, 39 bands, 101 irreducible k-points): 3 s on 4 vCPUs (AMD EPYC).", "Together these used 30 vCPU-hours."]}}